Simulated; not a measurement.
{"formula": "SrAg2SnGe", "space_group": "I4mm", "property": "orbital make-up of the electronic states", "method": {"name": "r²SCAN, with Löwdin's projections of the states", "program": "our DFT code", "known_error": "In our tests on 61 crystals, our DFT code and VASP agreed within 0.05 eV on a centre and 1 point on a share nine times in ten, but another choice of orbitals often changes a share by 10 to 60% of itself, and typically moves a centre by 0.1 eV, or by 0.3 for an early metal's d and 0.7 for a metal's p."}, "notes": ["Our DFT code projects the states on free atoms' orbitals, made orthogonal by Löwdin's method, and our own script averages over energy, so counts and shares are approximate.", "A shell's centre is the mean energy of the middle 80% of its filled states, over all its element's atoms, and its marks are the means around their 10% and 90% points. Its count includes its share of the bonds, so a formally empty shell has one too.", "Energies are from the Fermi level, and states are counted down to −12 eV, or −17 for Sn 5s, Sn 5p, Ge 4s and Ge 4p. A shell may have gaps between its marks, so its centre is a mean and needn't be a level. Weight in a distant band can pull a mark far out, and the centre too.", "Densities of states are of both spins, and are converged to about 5%, except beside narrow peaks and in dips. Those at the Fermi level are averaged over about 0.1 eV, so beside a steep edge they take in its tail.", "The rest of the states lies in shells that aren't named, such as most elements' outer s, or in no orbital, as between the atoms. Most metals' empty p shells aren't projected on, so their neighbours' counts and shares take in part of that weight.", "The empty d shell of Sr is projected on for the shares, and not for the counts.", "The d shell of Sr is wide enough to take in part of the neighbours' states, so its weight at the Fermi level can be too high.", "These states are calculated without spin–orbit coupling, which would split Sn 5p."], "structure": {"cell": {"a": 4.572, "c": 11.261}, "sites": [["Sr", "2a", 0, 0, 0], ["Ag", "4b", 0, 0.5, 0.2356], ["Sn", "2a", 0, 0, 0.3783], ["Ge", "2a", 0, 0, 0.6136]], "relaxed_in": "r²SCAN", "starting_structure": "a calculated one from the Open Quantum Materials Database"}, "values": {"filled_shells": {"Ag 4d": {"electrons_per_atom": 9.8, "centre_eV": -5.0, "lower_mark_eV": -5.7, "upper_mark_eV": -4.0}, "Sn 5s": {"electrons_per_atom": 1.6, "centre_eV": -7.47, "lower_mark_eV": -9.7, "upper_mark_eV": -2.5}, "Sn 5p": {"electrons_per_atom": 3.3, "centre_eV": -2.47, "lower_mark_eV": -6.0, "upper_mark_eV": -0.5}, "Ge 4s": {"electrons_per_atom": 1.6, "centre_eV": -8.52, "lower_mark_eV": -9.8, "upper_mark_eV": -2.8}, "Ge 4p": {"electrons_per_atom": 3.5, "centre_eV": -2.54, "lower_mark_eV": -5.9, "upper_mark_eV": -0.5}}, "states_at_the_fermi_level_per_eV_per_atom": 0.3, "mean_states_per_eV_per_atom_in_ranges_from_the_fermi_level": {"−1.5 to 0 eV": 0.48, "−0.3 to 0 eV": 0.33, "0 to 0.3 eV": 0.29, "0 to 1.5 eV": 0.23}, "shares_at_the_fermi_level_percent": {"Sn 5p": 32, "Ge 4p": 26, "Sr 4d": 17, "Ag 4d": 9, "Sn 5s": 3, "Ge 4s": 3, "the rest": 10}, "states_at_the_fermi_level_per_eV_per_atom_of_its_element": {"Sr 4d": 0.26, "Ag 4d": 0.07, "Sn 5s": 0.041, "Sn 5p": 0.49, "Ge 4s": 0.041, "Ge 4p": 0.39}}, "ground_state": {"method": "r²SCAN", "program": "our DFT code", "energy_above_hull_meV_per_atom": 10, "magnetic_order": "none"}, "notes_on_the_results": {"notes": ["Within 1.5 eV of the Fermi level the density of states, per eV and atom and averaged over about 0.1 eV, is highest (0.61) at −0.95 eV. It stays above half of that from −2.63 to −0.03 eV, which reaches beyond those 1.5 eV. Within 1.5 eV of the Fermi level it is lowest (0.15) at +1.40 eV."]}, "run_times": {"this_property": ["Our DFT code, r²SCAN single point with density of states, 2 runs (5 atoms, 9×9×9 k-mesh, 16×16×16 k-mesh for the density of states): 19 to 24 s each on 16 vCPUs (AMD EPYC).", "Of these, the runs added for the analysis of the shells (methods run: r²SCAN) used 6.4 vCPU-minutes.", "Of these, the runs added for the analysis of the Fermi level (methods run: r²SCAN) used 5.1 vCPU-minutes.", "A calculation may also rest on runs that weren't added for it."]}}